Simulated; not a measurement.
{"film": "PtSi", "face": "PtSi(011)", "precursor": "Pt(CH2CHCH2)2", "co_reactants": ["SiH4", "H2"], "about": "A calculated cycle of thermal atomic layer deposition (ALD), in growth on one face of the film itself, so it says nothing of nucleation on another material. Its values are calculated, and use a measurement only where they say so. The precursor and the process may never have been tried, and volatility wasn't calculated. * marks an adsorbed species, (g) a gas and (s) a solid. Formulas show which atoms are joined, and no multiple bonds.", "caveat": "In rev-vdW-DF2's tests of this slab with Cl, CO and an adatom, a finer k-mesh than the energies' moved an energy of adsorption by up to 0.02 eV (1.4%), and more held layers by 0.11 eV (9.7%), where the percentages are of those energies' mean size.", "series": ["Thermal ALD on PtSi(011) with SiH4 and then H2, in which the metal's precursor changes", "Thermal ALD on PtSi(011) from Pt(CH2CHCH2)2, in which the co-reactant changes", "Thermal ALD from Pt(CH2CHCH2)2 and SiH4 and then H2, in which the film or its face changes"], "conditions": "Pt(CH2CHCH2)2 at 10 Pa for 2 s, then SiH4 at 100 Pa for 10 s, then H2 at 100 Pa for 10 s, each followed by 5 s in vacuum.", "method": {"slab": "The slab was cut from the crystal at rev-vdW-DF2's lattice (a = 5.657, b = 3.626, c = 5.967 Å), and is 8.2 Å thick, with its lowest 50% of atoms held and Si outermost. In rev-vdW-DF2 it had the lowest surface energy of 37 endings of 9 low-index faces that aren't polar, each in its smallest cell, at chemical potentials midway between those of the film's equilibria with its two neighbouring solids.", "dft": "Plane-wave PAW DFT in our DFT code. Each adsorbed fragment and each step was calculated alone on a slab about 11 to 14 Å wide. Learned potentials proposed poses and paths, and rev-vdW-DF2 gave the structures and the adsorbates' harmonic vibrations. r²SCAN+rVV10, optB88-vdW and RPBE are single points on those. optB88-vdW is close kin to rev-vdW-DF2, so their agreement shows little. RPBE has no dispersion, and can leave a molecule unbound on those structures, which acts as a false barrier to its landing, so its kinetics means little for bulky precursors.", "network": "The steps were listed by rule: the loss of each ligand, the scissions of small fragments, chosen transfers of H and of ligands, and the ways to volatile products. A step outside that list may be faster. A metal complex or silane that any of our cycles doses is taken only in the pose in which it lands, even where a step makes it on the face. Some have a form that is lower by 0.2 to about 2 eV, so such a step can be far too slow. A larger ligand breaks down only by the one or two routes that a rough search with the learned potential PET-MAD found easiest, and takes H in one order. That choice matters: for one Ru precursor, adding other cycles' carbon fragments cut the growth 7 to 600 times, and the precursor's own deposition thousands of times.", "rates": "Harmonic transition-state theory, on the adsorbates' own modes less a saddle's lowest, with those under 50 cm⁻¹ raised to that, and ideal gases with their full entropy. There's no tunnelling, and equivalent paths count once. Diffusion and a molecule's landing in its adsorbed state are assumed to have no barrier. An atom joins or leaves a solid, with no barrier, as a bare adatom. On a flat face a lone one usually lies well above the solid, so the last ligand may leave more easily at a real step or island. A metal atom can also do so with one of the face's O, as at a kink, and in a further run with one halogen. Either can give etching, which may or may not be real. Where DFT's layers of a compound film's own elements, or of Al or Zn, gather into islands, atoms also pass straight between those and the solids, which can speed etching as well as growth, though a step's values are a lone adatom's. Other atoms first have to leave theirs.", "simulation": "Our own mean-field rate equations, with 15 sites a nm² and nothing fitted to measurements, ran from the clean face for up to 100 cycles. Residues can go on building up for thousands, so even a growth that isn't marked as still changing may later fall, or stop. By-products never return, one with a metal, Si or B but no C or H leaves no faster than its vapour pressure in that functional allows (where it isn't also a reactant, and the calculated solids and 100 Pa of O2 can make it up; RPBE's is often many powers of ten above the others', and can give false etching), and the face keeps its structure. In a cycle, residues stay on top and block the face, and a solid that their chemical potentials favour is only noted. The precursor was also run by itself, on the steps that all its cycles on this face share, and once more with its metal's carbides, nitrides, oxides and phosphides free to grow and one atomic layer of the film within reach. Any carbon of its own can also become graphite, with no barrier, in a third such run, and in no other. In those three its own O, and its N except on a nitride, are crowded as its other fragments are. No other solid has a surface of its own, so the model can miss the growth of an oxide that ends a real window. The cycles ended sooner only where they repeated exactly, or were very slow to integrate. Any others are marked as still changing if their deposit varied by over 5% plus 0.005 atoms a nm² in the last 30, unless they swing. A swing's mean can depend on the time steps. The metal and each calculated compound of the film's two elements can grow, with no barrier to nucleation or to mixing, though a bare metal atom reaches a compound only through its pure solid, and one atomic layer of the earlier film can react in each cycle, or in the whole of a reactant's run by itself. Many windows rest on that depth. Pt2Si3 is left out, as it's unstable to PtSi and Si at 300 °C in all four functionals. Si or B that nothing takes up stays adsorbed, so its dose limits itself by assumption. Bare foreign adatoms that are under 1e-20 a site name no solid, unless the face also holds islands of them, or bare carbon chains.", "crowding": "A fragment's binding weakens as in DFT's layers of it, or of one with the same two or more atoms other than H, and steeply beyond the densest, which a small cell can make too sharp for a large ligand. Any other, and NH3, is raised by the layer's spreading pressure times its van der Waals footprint, and if it's volatile by at most its binding. Any attraction in DFT's layers is left out, unless single atoms gather into islands. A gas with a calculated vapour pressure counts as volatile above 1e-4 Pa, a sharp switch that can itself start or stop the growth. Only this cycle's own layers lend their curves, so another cycle on this face may crowd the same fragment differently. A molecule that may lie on top of the layer takes almost no room, so one that evaporates slowly can pile up past a layer. A metal complex's saddle is raised as its reactants are, and any other by the mean of its two sides. There are no hydrogen bonds between unlike species, so NH3 and H2O are hindered too much. In 5678 of our rev-vdW-DF2 calculations of a fragment or a saddle in a layer of another, made after this rule was chosen, the mean rise was 0.52 eV, and 0.80 eV by this rule, whose mean error was 0.50 eV (77% of the rises' mean size). 40% of those layers were of O, CO, Cl or F, and 75% on pure metals. A full layer can jam, since a step's products need their whole size in it, which can give a false lack of growth. Growth can be very sensitive to those sizes: making one residue 7% smaller cut one cycle's a hundredfold, and giving fragments that differ only in H their own sizes, in place of one, moved some onsets by over 200 K, in several functionals alike. The model also assumes that H crowds only H, that bare metal atoms crowd only each other, that a co-reactant's own O, N, halogen, Si, B, Al or Zn species crowd only each other (but for O beside a halide or oxide precursor), and that all the rest crowd each other. In DFT's layers those groups do crowd each other. The assumption stands in for a real layer's defects and for reactions on top of it, so the groups' amounts can add up to more than a real face holds. One further run has a single group. Where a layer was calculated in two cells, and its lone fragment binds more strongly in the wider one than in the narrower, that gain is left out, as is any smaller repulsion."}, "checks_against_measurements": ["This model missed our pass mark against published processes (70% of each outcome right, and temperatures within 50 K, better than guessing their median and 75% in order). So did an earlier version, whose cases guided its changes. It ran at its own doses, on flat faces, and is fitted to no case, but wasn't built blind to any. Growth counted, self-limited or not, at any temperature that the paper tried, unless one foreign solid stayed favoured. The figures are rev-vdW-DF2's. Its new cases are too few for a pass. Of 6 processes that grew the metal, it grew it in 3, but all of those are just old cases with one more dose. In 6 that grew an oxide or a nitride, it grew no metal, but nothing else either. For 7 precursors, its temperatures of decomposition were a mean 219 K from the published ones (42% of the absolute temperature; +162 K with its sign), or 120 K (23%; +40 K) if their carbon can become graphite, against 85 K for guessing their median. Many of the published ones are only upper bounds, and one is disputed. On the old cases, which are no test of the changes, it grew the metal in 19 of the 24 that did (RPBE in 4, and rev-vdW-DF2 in 2 if every adsorbate crowds every other), and wrongly in 3 of the 11 that didn't. It was off by 78 K (16%; +58 K) in 18 lowest reported temperatures of growth, against 47 K for guessing, and by 267 K (50%; +255 K) in 8 of decomposition, or 126 K (24%; +37 K) with graphite, against 86 K. Temperatures outside 50 to 650 °C count as those ends, and without graphite 9 of the 15 precursors didn't decompose below 650 °C. Most of the processes that grew the metal burn the ligands of Ru, Rh or Ir, and none confirms the model's growth from a chloride, or of a silicide or an aluminide.", "Against the tabulated enthalpies of 26 whole reactions of 12 precursors (halides, carbonyls and RuO₄), for each molecule of precursor, the mean absolute error was 1.57 eV (47% of the mean size) in rev-vdW-DF2, 1.59 (47%) in r²SCAN+rVV10, 1.94 (57%) in optB88-vdW and 1.76 (52%) in RPBE. Every one was too far uphill in every method, so the methods' spread doesn't show this error. VASP repeated three of them in all but RPBE, and was a further 0.05 to 0.36 eV uphill (2% to 13% of the error). In rev-vdW-DF2, 93 differences between them of over 0.3 eV (5.1 on average) were 15% off, and 95% had the right sign. So rev-vdW-DF2 missed our pass mark (0.5 eV and 15%). For 3 that burn two precursors' ligands, the mean absolute error was 5.53 eV (8.9% of the mean size) in rev-vdW-DF2, 4.46 (7.1%) in r²SCAN+rVV10, 5.67 (9.1%) in optB88-vdW and 4.88 (7.8%) in RPBE. So rev-vdW-DF2 missed our pass mark (the same).", "Against 15 barriers of small molecules on Ru, Rh, Ir and NiAl, derived from measurements (three are those of functionals that match molecular beams, one of them RPBE), the mean absolute error was 0.41 eV (46% of the mean size) in rev-vdW-DF2, 0.50 (55%) in r²SCAN+rVV10, 0.35 (39%) in optB88-vdW and 0.16 (18%) in RPBE. On average rev-vdW-DF2 put the 7 from the gas 0.56 eV (77%) too low, the 5 splittings on the surface 0.29 eV (31%) too low and the 3 recombinations 0.28 eV (22%) too high. In rev-vdW-DF2, 29 differences between them of over 0.2 eV (0.87 on average) were 58% off, and 86% had the right sign. So rev-vdW-DF2 missed our pass mark (0.2 eV and 25%, with differences under 50% off and 85% right in sign). RPBE met it. Trends between faces are barely tested. No measured case had a halogen, a precursor or a large ligand, or was on Mo or a silicide.", "Against 9 binding energies of H, O and small molecules on Ru, Rh and Ir, derived from measurements, the mean absolute error was 0.33 eV (29% of the mean size) in rev-vdW-DF2, 0.49 (43%) in r²SCAN+rVV10, 0.33 (29%) in optB88-vdW and 0.29 (25%) in RPBE. In rev-vdW-DF2, all of them were too strong. RPBE's error is mostly that of NH₃ and two alkanes, which it binds too weakly or not at all. In rev-vdW-DF2, 7 differences between them of over 0.2 eV (0.61 on average) were 25% off, and 100% had the right sign. So rev-vdW-DF2 missed our pass mark (0.2 eV and 25%, with differences under 50% off and 85% right in sign). Trends between faces are barely tested. No measured case had a halogen, a precursor or a large ligand, or was on Mo or a compound."], "this_network": {"fragments": 37, "steps": {"with a saddle": 51, "with no saddle on their lowest proposed path": 1, "with an estimated top": 1}, "layers": 11}, "how_steps_are_given": "Each functional's list is the reaction energy and the barrier (electronic, in eV), and log10 of the rate constant per second at 200, 300 and 400 °C. All are for the bare face, and count from reactants that lie apart, so crowding changes them. A rate is the constant times each reactant's coverage, and a landing's is for one site at its dose's pressure. The bonds and the prefactor are rev-vdW-DF2's, and the prefactor goes with the electronic barrier at 300 °C. The lists of fastest steps rank only scissions, chosen transfers and desorption, and not additions or most other reverse steps, which may be faster.", "cycle": {"simulation": "rev-vdW-DF2's at 250 °C", "outcome": "self-limited growth", "its mean cycle's balance for each Pt atom, to two figures, without traces but with side reactions, which an endless supply of gas can make huge": "Pt(CH2CHCH2)2(g) + SiH4(g) → 0.99 PtSi(s) + 2 CH3CHCH2(g) + H2(g)", "route": "One closed route along that cycle's net flows, for one unit of PtSi. Others run beside it, so its net reaction needn't be the balance. On balance this route takes up no H2.", "net": {"reaction": "Pt(CH2CHCH2)2(g) + SiH4(g) → PtSi(s) + 2 CH3CHCH2(g) + H2(g)", "electronic energy, and free energy at 200, 300 and 400 °C with each gas at 1 bar, in eV": {"rev-vdW-DF2": [-3.43, -4.09, -4.25, -4.41], "r²SCAN+rVV10": [-3.58, -4.24, -4.4, -4.56], "optB88-vdW": [-3.32, -3.98, -4.14, -4.3], "RPBE": [-3.0, -3.66, -3.82, -3.97]}, "agreement": "The functionals agree on the sign at 300 °C, where they differ by up to 0.58 eV, or 14% of its mean size.", "by_other_methods": {"about": "Enthalpy at 298 K, partly from measurement. The gases and the solid's free atoms are in each method, in Gaussians, with rev-vdW-DF2's vibrations. The atoms condense by their elements' measured enthalpies of sublimation (CRC Handbook, 2000), and a compound forms from its elements in rev-vdW-DF2. It has no spin–orbit coupling, whose lowering of a heavy atom would put deposition further downhill. No rate or simulation uses it. Against the tabulated enthalpies of 12 reductions of gaseous halides and oxides by H₂, the mean absolute error was 0.46 eV (20% of the mean size) in ωB97M-V, 0.55 (23%) in ωB97M(2) and 0.35 (15%) in CCSD(T). So ωB97M-V missed our pass mark (0.5 eV and 15%). On the 26 reactions by which the slabs' methods were checked, the mean absolute error was 0.72 eV (21% of the mean size) in ωB97M-V, 0.85 (25%) in ωB97M(2) and 0.32 (9.4%) in CCSD(T). On the 3 that burn ligands, the mean absolute error was 1.68 eV (2.7% of the mean size) in ωB97M-V, 1.68 (2.7%) in ωB97M(2) and 0.32 (2.1%) in CCSD(T) (on the 1 that gave a value). No scored case had Rh or Ir.", "enthalpy_at_25_°C_eV": {"CCSD(T)": -3.55, "ωB97M-V": -3.78, "ωB97M(2)": -3.33}}}, "doses": [{"dose": "Pt(CH2CHCH2)2", "sum": "Pt(CH2CHCH2)2(g) + Si* → PtSi(s) + CH3CHCH2(g) + CH2CHCH*", "steps": [{"step": "Pt(CH2CHCH2)2(g) → Pt(CH2CHCH2)2*", "rev-vdW-DF2": [-3.88, 0.0, 3.7, 3.6, 3.6], "r²SCAN+rVV10": [-4.45, 0.0, 3.7, 3.6, 3.6], "optB88-vdW": [-3.94, 0.0, 3.7, 3.6, 3.6], "RPBE": [-2.41, 0.0, 3.7, 3.6, 3.6]}, {"step": "Pt(CH2CHCH2)2* → Pt(CH2CHCH2)(CH2CHCH)* + H*", "rev-vdW-DF2": [-0.28, 0.97, 3.6, 5.2, 6.3], "r²SCAN+rVV10": [-0.48, 1.0, 3.3, 4.9, 6.0], "optB88-vdW": [-0.22, 1.03, 3.0, 4.6, 5.8], "RPBE": [-0.2, 0.95, 3.9, 5.4, 6.4], "bonds_at_the_saddle": "C–H 1.72 Å", "log10_prefactor": 13.7}, {"step": "Pt(CH2CHCH2)(CH2CHCH)* → Pt(CH2CHCH2)* + CH2CHCH*", "rev-vdW-DF2": [-0.19, 0.36, 9.1, 9.8, 10.2], "r²SCAN+rVV10": [-0.26, 0.44, 8.3, 9.1, 9.7], "optB88-vdW": [-0.2, 0.37, 9.1, 9.8, 10.2], "RPBE": [-0.34, 0.44, 8.3, 9.1, 9.7], "bonds_at_the_saddle": "Pt–C 2.47 Å", "log10_prefactor": 13.0}, {"step": "Pt(CH2CHCH2)* → Pt* + CH2CHCH2*", "rev-vdW-DF2": [0.33, 0.5, 7.4, 8.3, 8.9], "r²SCAN+rVV10": [0.31, 0.51, 7.2, 8.1, 8.7], "optB88-vdW": [0.36, 0.52, 7.2, 8.1, 8.7], "RPBE": [0.4, 0.54, 6.9, 7.9, 8.5], "bonds_at_the_saddle": "Pt–C 2.71 Å", "log10_prefactor": 12.6}, {"step": "CH2CHCH2* + H* → CH3CHCH2*", "note": "Its lowest proposed path had no saddle. Any further barrier is the height of a pose on that path over the lowest one.", "rev-vdW-DF2": [0.04, 1.15, 1.0, 3.2, 4.7], "r²SCAN+rVV10": [0.19, 1.4, -1.7, 1.0, 2.8], "optB88-vdW": [-0.03, 1.09, 1.6, 3.6, 5.1], "RPBE": [-0.14, 0.97, 2.9, 4.8, 6.1], "log10_prefactor": 13.2}, {"step": "CH3CHCH2* → CH3CHCH2(g)", "rev-vdW-DF2": [1.72, 1.72, 0.3, 3.3, 5.4], "r²SCAN+rVV10": [2.05, 2.05, -3.2, 0.4, 3.0], "optB88-vdW": [1.71, 1.71, 0.4, 3.5, 5.6], "RPBE": [1.1, 1.1, 7.0, 8.9, 10.2], "log10_prefactor": 18.5}, {"step": "Pt* → Pt(s)", "reaction_energy_eV": {"rev-vdW-DF2": -0.51, "r²SCAN+rVV10": -0.51, "optB88-vdW": -0.49, "RPBE": -0.42}}, {"step": "Pt(s) + Si* → PtSi(s)", "reaction_energy_eV": {"rev-vdW-DF2": -1.54, "r²SCAN+rVV10": -1.6, "optB88-vdW": -1.52, "RPBE": -1.53}}]}, {"dose": "SiH4", "sum": "CH2CHCH* + SiH4(g) → CH3CHCH2(g) + H2(g) + Si*", "steps": [{"step": "SiH4(g) → SiH4*", "rev-vdW-DF2": [-0.22, 0.0, 5.2, 5.1, 5.1], "r²SCAN+rVV10": [-0.24, 0.0, 5.2, 5.1, 5.1], "optB88-vdW": [-0.28, 0.0, 5.2, 5.1, 5.1], "RPBE": [0.13, 0.13, 2.7, 3.2, 3.6]}, {"step": "SiH4* → SiH3* + H*", "rev-vdW-DF2": [-1.32, 0.4, 7.7, 8.3, 8.8], "r²SCAN+rVV10": [-1.63, 0.3, 8.7, 9.2, 9.5], "optB88-vdW": [-1.26, 0.49, 6.7, 7.6, 8.1], "RPBE": [-1.31, 0.53, 6.3, 7.2, 7.8], "bonds_at_the_saddle": "Si–H 1.69 Å", "log10_prefactor": 11.8}, {"step": "SiH3* → SiH2* + H*", "rev-vdW-DF2": [-0.28, 0.72, 4.3, 5.6, 6.5], "r²SCAN+rVV10": [-0.41, 0.74, 4.1, 5.4, 6.3], "optB88-vdW": [-0.21, 0.81, 3.4, 4.8, 5.8], "RPBE": [-0.11, 0.95, 1.8, 3.5, 4.7], "bonds_at_the_saddle": "Si–H 1.77 Å", "log10_prefactor": 11.9}, {"step": "SiH2* → SiH* + H*", "rev-vdW-DF2": [-0.39, 0.61, 7.3, 8.3, 9.0], "r²SCAN+rVV10": [-0.42, 0.65, 6.9, 8.0, 8.7], "optB88-vdW": [-0.35, 0.68, 6.6, 7.7, 8.5], "RPBE": [-0.4, 0.62, 7.3, 8.3, 9.0], "bonds_at_the_saddle": "Si–H 1.89 Å", "log10_prefactor": 13.7}, {"step": "SiH* → Si* + H*", "rev-vdW-DF2": [-0.32, 0.44, 9.1, 9.8, 10.3], "r²SCAN+rVV10": [-0.53, 0.49, 8.6, 9.4, 9.9], "optB88-vdW": [-0.29, 0.46, 8.8, 9.6, 10.1], "RPBE": [-0.44, 0.46, 8.8, 9.6, 10.1], "bonds_at_the_saddle": "Si–H 1.93 Å", "log10_prefactor": 13.6}, {"step": "CH2CHCH* + H* → CH2CHCH2*", "rev-vdW-DF2": [0.36, 1.46, -2.1, 0.5, 2.3], "r²SCAN+rVV10": [0.49, 1.66, -4.3, -1.3, 0.8], "optB88-vdW": [0.44, 1.54, -3.0, -0.3, 1.7], "RPBE": [0.53, 1.58, -3.4, -0.6, 1.4], "bonds_at_the_saddle": "C–H 1.41 Å", "log10_prefactor": 13.3}, {"step": "CH2CHCH2* + H* → CH3CHCH2*", "values": "as above"}, {"step": "CH3CHCH2* → CH3CHCH2(g)", "values": "as above"}, {"step": "2 H* → H2*", "rev-vdW-DF2": [1.23, 1.66, -3.5, -0.6, 1.4], "r²SCAN+rVV10": [1.59, 1.9, -6.1, -2.7, -0.3], "optB88-vdW": [1.2, 1.7, -4.0, -1.0, 1.1], "RPBE": [1.2, 1.7, -3.9, -0.9, 1.2], "bonds_at_the_saddle": "H–H 0.98 Å", "log10_prefactor": 14.0}, {"step": "H2* → H2(g)", "rev-vdW-DF2": [0.05, 0.05, 11.8, 11.7, 11.6], "r²SCAN+rVV10": [0.05, 0.05, 11.8, 11.8, 11.7], "optB88-vdW": [0.07, 0.07, 11.6, 11.5, 11.5], "RPBE": [-0.01, 0.0, 12.4, 12.3, 12.1], "log10_prefactor": 12.2}]}]}, "competing_reactions": {"fastest_steps_of_each_reactant_and_ligand": {"Pt(CH2CHCH2)2*": [{"step": "Pt(CH2CHCH2)2* → Pt(CH2CHCH2)* + CH2CHCH2*", "rev-vdW-DF2": [-0.12, 0.56, 7.4, 8.4, 9.1], "r²SCAN+rVV10": [-0.24, 0.57, 7.3, 8.3, 9.0], "optB88-vdW": [0.02, 0.51, 7.9, 8.8, 9.5], "RPBE": [0.0, 0.4, 9.1, 9.9, 10.4], "bonds_at_the_saddle": "Pt–C 3.05 Å", "log10_prefactor": 13.3}, {"step": "Pt(CH2CHCH2)2* → Pt(CH2CHCH2)(CH2CHCH)* + H*", "values": "as above"}, {"step": "Pt(CH2CHCH2)2* + H* → Pt(CH2CHCH2)* + CH3CHCH2*", "note": "Its top is the highest of several saddles.", "rev-vdW-DF2": [-0.08, -6.2, -2.9, -0.6], "r²SCAN+rVV10": [-0.05, 2.05, -8.1, -4.5, -1.9], "optB88-vdW": [-0.01, 1.9, -6.5, -3.1, -0.8], "RPBE": [-0.14, 1.94, -6.9, -3.5, -1.0], "bonds_at_the_saddle": "Pt–C 2.31 Å, C–H 1.50 Å", "log10_prefactor": 13.6}, {"step": "Pt(CH2CHCH2)2* → Pt(CH2CHCH2)2(g)", "rev-vdW-DF2": [3.88, 3.88, -22.7, -15.7, -10.8], "r²SCAN+rVV10": [4.45, 4.45, -28.8, -20.7, -15.0], "optB88-vdW": [3.94, 3.94, -23.3, -16.2, -11.2], "RPBE": [2.41, 2.41, -7.1, -2.8, 0.2], "log10_prefactor": 18.4}], "SiH4*": [{"step": "SiH4* → SiH4(g)", "rev-vdW-DF2": [0.22, 0.22, 11.7, 12.0, 12.1], "r²SCAN+rVV10": [0.24, 0.24, 11.6, 11.8, 11.9], "optB88-vdW": [0.28, 0.28, 11.1, 11.4, 11.6], "RPBE": [-0.13, 0.0, 13.0, 13.1, 13.1], "log10_prefactor": 13.9}, {"step": "SiH4* → SiH3* + H*", "values": "as above"}], "H2*": [{"step": "H2* → H2(g)", "values": "as above"}, {"step": "H2* → 2 H*", "rev-vdW-DF2": [-1.23, 0.43, 6.1, 6.7, 7.1], "r²SCAN+rVV10": [-1.59, 0.31, 7.4, 7.8, 8.0], "optB88-vdW": [-1.2, 0.5, 5.3, 6.1, 6.6], "RPBE": [-1.2, 0.5, 5.4, 6.1, 6.6], "bonds_at_the_saddle": "H–H 0.98 Å", "log10_prefactor": 10.5}], "CH2CHCH2*": [{"step": "CH2CHCH2* → CH2CHCH* + H*", "rev-vdW-DF2": [-0.36, 1.1, 3.0, 4.8, 6.1], "r²SCAN+rVV10": [-0.49, 1.17, 2.3, 4.2, 5.6], "optB88-vdW": [-0.44, 1.1, 3.1, 4.9, 6.1], "RPBE": [-0.53, 1.05, 3.6, 5.3, 6.5], "bonds_at_the_saddle": "C–H 1.41 Å", "log10_prefactor": 14.5}, {"step": "CH2CHCH2* → CH2CH* + CH2*", "rev-vdW-DF2": [0.85, 2.09, -7.3, -3.5, -0.8], "r²SCAN+rVV10": [0.88, 2.06, -6.9, -3.2, -0.5], "optB88-vdW": [0.74, 1.95, -5.8, -2.3, 0.2], "RPBE": [0.71, 1.87, -4.9, -1.5, 0.9], "bonds_at_the_saddle": "C–C 2.19 Å", "log10_prefactor": 14.9}]}, "the_precursor_alone": {"about": "One dose and purge of the precursor on the clean face at 400 °C, in rev-vdW-DF2's simulation.", "gases_given_off_less_taken_up_per_nm2": {"Pt(CH2CHCH2)2(g)": -4.4, "CH3CHCH2(g)": 2.2, "H2(g)": 1.5, "C2H2(g)": 0.0093, "C2H4(g)": 0.0067}, "left_on_each_nm2": {"CH2CHCH*": 5.1, "SiCH2CHCH2*": 1.6, "Pt*": 0.095}, "one_of_its_routes": "PtSi(s) + Pt(CH2CHCH2)2(g) → Pt2Si(s) + CH3CHCH2(g) + CH2CHCH*", "steps": [{"step": "Pt(CH2CHCH2)2(g) → Pt(CH2CHCH2)2*", "values": "as above"}, {"step": "Pt(CH2CHCH2)2* → Pt(CH2CHCH2)* + CH2CHCH2*", "values": "as above"}, {"step": "Pt(CH2CHCH2)* → Pt* + CH2CHCH2*", "values": "as above"}, {"step": "CH2CHCH2* → CH2CHCH* + H*", "values": "as above"}, {"step": "CH2CHCH2* + H* → CH3CHCH2*", "values": "as above"}, {"step": "CH3CHCH2* → CH3CHCH2(g)", "values": "as above"}, {"step": "Pt* → Pt(s)", "values": "as above"}, {"step": "2 PtSi(s) → Pt2Si(s) + Si*", "reaction_energy_eV": {"rev-vdW-DF2": 0.81, "r²SCAN+rVV10": 0.72, "optB88-vdW": 0.77, "RPBE": 0.7}}, {"step": "Pt(s) + Si* → PtSi(s)", "values": "as above"}]}, "by_thermodynamics": {"about": "Each reactant's most favourable overall reaction by itself or with the film, whatever its rate, among the calculated solids and this network's gases, by rev-vdW-DF2's free energy at 300 °C.", "Pt(CH2CHCH2)2": {"reaction": "PtSi(s) + Pt(CH2CHCH2)2(g) → Pt2Si(s) + 7/2 C(s) + 5/2 CH4(g)", "electronic energy, and free energy at 200, 300 and 400 °C with each gas at 1 bar, in eV": {"rev-vdW-DF2": [-4.88, -5.68, -5.83, -5.97], "r²SCAN+rVV10": [-5.2, -5.99, -6.15, -6.29], "optB88-vdW": [-4.94, -5.74, -5.89, -6.04], "RPBE": [-4.13, -4.93, -5.08, -5.23]}, "agreement": "The functionals agree on the sign at 300 °C, where they differ by up to 1.07 eV, or 19% of its mean size."}, "SiH4": {"reaction": "SiH4(g) → Si(s) + 2 H2(g)", "electronic energy, and free energy at 200, 300 and 400 °C with each gas at 1 bar, in eV": {"rev-vdW-DF2": [-0.24, -0.74, -0.84, -0.94], "r²SCAN+rVV10": [-0.18, -0.69, -0.78, -0.88], "optB88-vdW": [-0.2, -0.7, -0.8, -0.9], "RPBE": [0.0, -0.51, -0.6, -0.7]}, "agreement": "The functionals agree on the sign at 300 °C, where they differ by up to 0.24 eV, or 32% of its mean size."}, "H2": "none"}, "decomposition_in_the_gas": {"method": "Single points in Gaussian bases in our DFT code, on PBE0-D3(BJ) structures, for the single steps that a search with the learned potential OrbMol-v2 found likeliest. Saddles have transition-state theory's rates, and bonds that break without one a ceiling, from rejoining at every collision. The rates are for 10 Pa of the vapour in 100 Pa of N2, and are forward ones alone, so less is lost where the products rejoin. Surfaces, chains and routes of several steps aren't counted, and can be far faster. Against 5 measured rates of silanes' and aluminium alkyls' eliminations at high pressure, the rates were off by a mean factor of 18.1 in ωB97M-V, 19.8 in PBE0-D3(BJ) and 86.0 in r²SCAN-D4. As free-energy barriers, in ωB97M-V, 8 differences between them of over 0.2 eV (0.68 on average) were 29% off, and 100% had the right sign. So ωB97M-V missed our pass mark (tenfold, with differences under 50% off and 85% right in sign). No transition metal's rate was checked, nor the slowing at low pressure. These rates aren't in the simulation.", "Pt(CH2CHCH2)2": {"fastest_at_400_°C": "Pt(CH2CHCH2)2 → PtH(CH2CHCH2) + CH2CCH2", "log10 of a ceiling on the calculated channels' forward rate per second at 200, 300 and 400 °C": {"ωB97M-V": [-9.5, -4.4, -0.8], "PBE0-D3(BJ)": [-10.9, -5.5, -1.8], "r²SCAN-D4": [-9.6, -4.4, -0.8], "ωB97M(2)": [-11.7, -6.2, -2.3], "CCSD(T)": [-9.8, -4.7, -1.0]}}, "SiH4": {"fastest_at_400_°C": "SiH4 → SiH2 + H2", "doubts": ["This molecule is one of the check's. At 837 °C and high pressure, ωB97M-V's rate for single molecules is 7.4 times too slow."], "log10 of the calculated channels' forward rate per second at 200, 300 and 400 °C": {"ωB97M-V": [-13.9, -9.4, -6.3], "PBE0-D3(BJ)": [-14.8, -10.2, -6.9], "r²SCAN-D4": [-15.2, -10.5, -7.2], "ωB97M(2)": [-14.9, -10.2, -7.0], "CCSD(T)": [-14.4, -9.8, -6.7]}}, "H2": {"fastest_at_400_°C": "H2 → 2 H", "log10 of a ceiling on the calculated channels' forward rate per second at 200, 300 and 400 °C": {"ωB97M-V": [-39.8, -31.6, -25.8], "PBE0-D3(BJ)": [-38.0, -30.1, -24.5], "r²SCAN-D4": [-39.4, -31.3, -25.6], "ωB97M(2)": [-39.8, -31.6, -25.8], "CCSD(T)": [-40.2, -31.9, -26.1]}}}}, "simulated_growth": {"about": "Simulated every 25 °C. Growth is the metal's atoms a nm² in the last cycle, and counts from 0.15. It's unlimited, as in chemical vapour deposition, if it's over 30 or if a dose of the precursor by itself still deposits over a quarter as much after 200 to 1,900 s of it, on the shared steps, which lack any traps or routes that this cycle's add. That deposit may then still be changing, by tenfold or more. What one reactant deposits otherwise is named at about that share, and etching is a net loss of the metal. Such rates assume an endless supply of gas. Self-limited growth needn't be saturated, since the cycle may clear the residues that stop a reactant by itself. A window is where growth is self-limited, the metal's share of the deposit is within 9 at.% of the film's, the precursor doesn't go on depositing with its residues, and no foreign solid is named. One is named only if it's favoured at the end of every dose (in unlimited growth, of the precursor's), among the elements and the incomplete set of compounds, nearly all binary, that were calculated. The face also has to hold over one atom a nm² of each of its foreign elements, even if only in whole ligands, so a solid may be favoured within a window too. Of several, the one that gains most for each of its atoms is named, though another may be more stable. Where the cycles swing, and no solid passes that test in all of them, one that passes it in over half of them is named. All four functionals put every checked deposition from a halide, a carbonyl or RuO4 too far uphill, by about half of its enthalpy's mean size, so a lack of growth, or etching, may be false even where they agree.", "doubt": "At 125 °C in rev-vdW-DF2; 150 °C in r²SCAN+rVV10; 400 °C in RPBE the deposit's ratio of Si to Pt is over an eighth off 1, so some or all of it is another silicide or the metal, though it counts as PtSi. Any metal from the precursor by itself grows at this compound face's rates, though it would soon cover the face, so such growth may be false. The precursor's carbon has no sink in the model's main runs, so any that stays shuts the face, and limits the growth by assumption. A lack of deposition by the precursor alone, or a window's upper end, is therefore no sign that it's stable. In the other limit, if its carbon can also become graphite with no barrier, which may be too easy, the precursor alone first goes on depositing at 450 °C in rev-vdW-DF2. Only bare C atoms and chains become graphite, so any other fragments can jam the face, and delay that by over 100 K. At 225 °C in RPBE, where no growth is given, Pt starts to deposit within 200 more cycles, though perhaps not as the pure film. A functional was run so long at one temperature at most, so growth may start late at others too. At 250 to 275 °C in rev-vdW-DF2; 250 °C in r²SCAN+rVV10; 225 to 300 °C in optB88-vdW the cycles don't settle, but swing, and their mean is given. Such swings need the model's uniform layer, and may not be real. In rev-vdW-DF2 at 150 °C a dose converts or removes nearly all of the main solid in the one layer within reach, so with a deeper reach it might go on. Near or below the simulated amounts of Si*, DFT's layers rebuild the face or react, so their saturation is unsure, and a real face may go on reacting. Whether rev-vdW-DF2 has a window rests on which adsorbates are assumed to crowd each other.", "rev-vdW-DF2": {"outcomes": {"50 °C": "no growth of PtSi", "75 to 100 °C": "self-limited growth, off the film's composition", "125 °C": "self-limited growth", "150 °C": "self-limited growth; a dose converts or removes nearly all of the main solid within reach, so the amounts may depend on that assumed depth", "175 to 275 °C": "self-limited growth", "300 °C": "self-limited growth, with solid SiC favoured", "325 to 450 °C": "self-limited growth", "475 to 650 °C": "unlimited growth, with solid C favoured"}, "°C": [100, 150, 200, 250, 300, 350, 400], "Pt in a cycle": [0.59, 1.6, 2.6, 4.2, 5.6, 5.5, 4.2], "Si in a cycle": [0.34, 1.5, 2.6, 4.2, 5.6, 5.5, 4.2], "Pt from the precursor alone, with no sink for its carbon": [0, 0, 0, 0, 0, 0, 0.0081], "Pt from the precursor alone, if its residues can form solids, and its carbon graphite, with no barrier": [0, 0, 0, 0, 0, 0, 0.012], "where_the_layer_swings_from_cycle_to_cycle_so_that_the_last_ones'_mean_is_given": "250 to 325 °C", "C left in broken ligands by its first dose": [19, 20, 21, 22, 20, 20, 20], "at_50_°C_where_the_cycles_give_no_growth": {"left_on_each_nm2": {"H*": 5.1, "CH2CHCH*": 4.9, "Pt*": 3.1, "SiCH2CHCH2*": 2.6}, "most_limiting_step": "The face is still slowly filling with C, of which the doses remove less than they bring."}}, "r²SCAN+rVV10": {"outcomes": {"50 to 125 °C": "no growth of PtSi", "150 °C": "self-limited growth", "175 to 200 °C": "self-limited growth, off the film's composition", "225 to 250 °C": "self-limited growth", "275 to 300 °C": "self-limited growth, with solid SiC favoured", "325 °C": "self-limited growth, with solid C favoured", "350 to 425 °C": "self-limited growth, with solid SiC favoured", "450 to 500 °C": "self-limited growth", "525 to 650 °C": "unlimited growth, with solid C favoured"}, "°C": [100, 150, 200, 250, 300, 350, 400], "Pt in a cycle": [0, 0.22, 0.55, 0.4, 1.3, 3.1, 4.2], "Si in a cycle": [0, 0.16, 0.38, 0.4, 1.3, 3.1, 4.2], "Pt from the precursor alone, with no sink for its carbon": [0, 0, 0, 0, 0, 0, 0], "Pt from the precursor alone, if its residues can form solids, and its carbon graphite, with no barrier": [0, 0, 0, 0, 0, 0, 0], "still_changing_in_the_last_cycle": "125 °C", "where_the_layer_swings_from_cycle_to_cycle_so_that_the_last_ones'_mean_is_given": "250 to 375 °C", "C left in broken ligands by its first dose": [20, 22, 22, 23, 22, 21, 21], "at_125_°C_where_the_cycles_give_no_growth": {"left_on_each_nm2": {"H*": 5.1, "CH2CHCH*": 5.0, "SiHCH2CHCH2*": 2.5, "SiCH2CHCH2*": 0.69}, "most_limiting_step": "CH2CHCH2* + H* → CH3CHCH2*, in the dose and purge of Pt(CH2CHCH2)2. Its barrier on the bare face is 1.40 eV. Made ten times faster both ways, it raises the growth a few cycles later from 0.021 to 0.17, the most of 11 tried that pile up no residue. Over the last 20 of 200 more cycles the mean growth is 0.17 with that haste, and 0.014 without."}}, "optB88-vdW": {"outcomes": {"50 °C": "no growth of PtSi", "75 to 100 °C": "self-limited growth, off the film's composition", "125 to 175 °C": "self-limited growth; a dose converts or removes nearly all of the main solid within reach, so the amounts may depend on that assumed depth", "200 to 275 °C": "self-limited growth", "300 °C": "self-limited growth, with solid SiC favoured", "325 to 475 °C": "self-limited growth", "500 to 650 °C": "unlimited growth, with solid C favoured"}, "°C": [100, 150, 200, 250, 300, 350, 400], "Pt in a cycle": [0.46, 0.92, 1.9, 2.2, 4.6, 5.2, 4.9], "Si in a cycle": [0.29, 0.92, 1.9, 2.2, 4.6, 5.2, 4.9], "Pt from the precursor alone, with no sink for its carbon": [0, 0, 0, 0, 0, 0, 0], "Pt from the precursor alone, if its residues can form solids, and its carbon graphite, with no barrier": [0, 0, 0, 0, 0, 0, 0], "where_the_layer_swings_from_cycle_to_cycle_so_that_the_last_ones'_mean_is_given": "175 and 225 to 375 °C", "C left in broken ligands by its first dose": [21, 22, 23, 22, 20, 20, 20], "at_50_°C_where_the_cycles_give_no_growth": {"left_on_each_nm2": {"H*": 5.1, "CH2CHCH*": 5.1, "SiHCH2CHCH2*": 2.8, "Pt*": 2.3}, "most_limiting_step": "The face is still slowly filling with C, of which the doses remove less than they bring."}}, "RPBE": {"outcomes": {"50 to 225 °C": "no growth of PtSi", "250 °C": "self-limited growth, off the film's composition", "275 to 350 °C": "self-limited growth, off the film's composition, with solid C favoured", "375 °C": "self-limited growth, off the film's composition", "400 to 525 °C": "self-limited growth", "550 to 650 °C": "unlimited growth, with solid C favoured"}, "°C": [100, 150, 200, 250, 300, 350, 400], "Pt in a cycle": [0, 0.015, 0.021, 0.87, 2.1, 2.9, 3.6], "Si in a cycle": [0, 0.0064, 0.01, 0.062, 0.3, 0.97, 2.7], "Pt from the precursor alone, with no sink for its carbon": [0, 0, 0, 0, 0, 0, 0], "Pt from the precursor alone, if its residues can form solids, and its carbon graphite, with no barrier": [0, 0, 0, 0, 0, 0, 0], "still_changing_in_the_last_cycle": "175 °C", "earlier_cycles_that_did_grow_where_the_last_doesn't,_if_ten_or_more": {"225 °C": 12}, "C left in broken ligands by its first dose": [22, 23, 21, 19, 15, 15, 15], "at_225_°C_where_the_cycles_give_no_growth": {"left_on_each_nm2": {"Pt*": 12, "H*": 5.0, "CH2CHCH*": 4.8}, "Pt in a cycle, as the mean of the last 20 of 200 more": 0.38, "most_limiting_step": "CH2CHCH2* + H* → CH3CHCH2*, in the dose and purge of Pt(CH2CHCH2)2. Its barrier on the bare face is 0.97 eV. Made ten times faster both ways, it raises the growth a few cycles later from 0.36 to 0.65, the most of 18 tried that pile up no residue. Over the last 20 of 200 more cycles the mean growth is 0.66 with that haste, and 0.38 without."}}, "rev-vdW-DF2, if every adsorbate crowds every other": {"50 to 300 °C": "no growth of PtSi", "325 to 500 °C": "no growth of PtSi, with solid C favoured", "525 to 550 °C": "self-limited growth", "575 °C": "unlimited growth", "600 to 650 °C": "no growth of PtSi"}}, "one_simulated_cycle": {"about": "The mean of the last 30 of the 100 cycles, which swing, of rev-vdW-DF2's simulation at 250 °C, on each nm². Only the largest amounts are given.", "doses": [{"dose": "Pt(CH2CHCH2)2", "gases_given_off_less_taken_up": {"Pt(CH2CHCH2)2(g)": -4.2, "CH3CHCH2(g)": 3.1, "H2(g)": 0.22}, "left_after_its_purge": {"CH2CHCH*": 5.1, "H*": 4.3, "SiCH2CHCH2*": 3.2, "Si*": 0.79}, "change_in_solids": {"PtSi(s)": 1.3, "Pt6Si5(s)": 0.46, "Pt2Si(s)": 0.048}}, {"dose": "SiH4", "gases_given_off_less_taken_up": {"H2(g)": 5.4, "SiH4(g)": -4.2, "CH3CHCH2(g)": 3.6}, "left_after_its_purge": {"Si*": 6.2, "H*": 4.7, "CH2CHCH*": 3.3, "SiCH2CHCH2*": 1.4}, "change_in_solids": {"PtSi(s)": 2.9, "Pt6Si5(s)": -0.46, "Pt2Si(s)": -0.048}}, {"dose": "H2", "gases_given_off_less_taken_up": {"CH3CHCH2(g)": 1.7, "H2(g)": -1.5}, "left_after_its_purge": {"Si*": 6.7, "H*": 4.9, "CH2CHCH*": 2.1, "SiCH2CHCH2*": 0.98}, "change_in_solids": {"PtSi(s)": -0.028}}]}, "simulated_window_up_to_400_°C": {"rev-vdW-DF2": "125 to 275 and 325 to 400 °C", "r²SCAN+rVV10": "150 and 225 to 250 °C", "optB88-vdW": "125 to 275 and 325 to 400 °C", "RPBE": "400 °C", "agreement": "All have one, but no temperature is in all of them.", "rev-vdW-DF2, if every adsorbate crowds every other": "none", "what the precursor's own deposition leaves of each window if its carbon can also become graphite with no barrier": {"rev-vdW-DF2": "125 to 275 and 325 to 400 °C", "r²SCAN+rVV10": "150 and 225 to 250 °C", "optB88-vdW": "125 to 275 and 325 to 400 °C", "RPBE": "400 °C"}, "caveat": "Within rev-vdW-DF2's window, a long dose of the precursor by itself favours solid C. It might go on decomposing on that solid, which the model can't show, so a real window may end far lower.", "self-limited growth, without the window's other conditions": {"rev-vdW-DF2": "75 to 400 °C", "r²SCAN+rVV10": "150 to 400 °C", "optB88-vdW": "75 to 400 °C", "RPBE": "250 to 400 °C"}}}